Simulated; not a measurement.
{"formula": "Sr3ZnPtO6", "space_group": "R-3c", "property": "quasiparticle band gap", "method": {"name": "G₀W₀ from r²SCAN with the DFT code's correction for the incomplete basis and the self-energy's off-diagonal terms, without phonons or spin–orbit coupling, but for the values that name the coupling", "program": "The DFT code, with the basis correction and the off-diagonal terms from", "known_error": "In our tests on 13 compounds of Ru, Pd, Os, Ir or Pt, G₀W₀ from r²SCAN with the basis correction and the self-energy's diagonal alone missed 8 measured band gaps by 0.1 eV on average (by 13% in the median) and by 0.3 at worst, and was too wide in 5 and too narrow in 3. It lay from 0.12 eV below to 0.54 eV above the 5 measured optical gaps, which excitons can lower, and differed from them by 10% in the median. Spin–orbit coupling was included in those tests. No compound in those tests contains O, or has a measured gap over 2 eV, so the error may be larger here. This record also has the off-diagonal terms, which usually narrow the gaps of Zn's oxides. With them, we have no test against measurement on like compounds."}, "notes": ["For the gap with spin–orbit coupling, each band edge is moved as the coupling moves it in r²SCAN.", "Excitons absorb light below this gap: by some tens of meV in a covalent semiconductor, by up to several tenths of an eV in an oxide, and by 1 to 4 eV where molecular ions or separate groups, such as NO₂⁻ or VO₄³⁻, hold them.", "Coordinates of k are in the reciprocal axes of the conventional cell."], "caution": "Some of these results are doubtful; see the notes after them.", "values": {"band_gap_eV": 4.84, "gap_type": "indirect, but nearly direct", "valence_top_at": "zone-boundary point k = (0.5, 0.5, 0)", "conduction_bottom_at": "Γ", "least_direct_gap_eV": 4.89, "least_direct_gap_at": "zone-boundary point k = (0.5, 0.5, 0)", "numerical_error_eV": 0.26, "quasiparticle_weight_at_valence_top": 0.77, "quasiparticle_weight_at_conduction_bottom": 0.83, "gap_between_the_same_states_in_r²SCAN_eV": 3.28, "gap_between_the_same_states_with_bare_exchange_eV": 12.6, "band_gap_with_spin_orbit_eV": 4.74, "gap_type_with_spin_orbit": "direct, or nearly so", "valence_top_with_spin_orbit_at": "Γ", "least_direct_gap_with_spin_orbit_eV": 4.74}, "structure": {"cell": {"a": 9.602, "c": 11.245}, "sites": [["Sr", "18e", 0.3644, 0, 0.25], ["Zn", "6a", 0, 0, 0.25], ["Pt", "6b", 0, 0, 0], ["O", "36f", 0.0202, 0.1727, 0.3861]], "relaxed_in": "r²SCAN", "starting_structure": "a measured one from the Crystallography Open Database"}, "ground_state": {"method": "r²SCAN", "program": "dft", "energy_above_hull_meV_per_atom": 0, "band_gap_eV": 3.09, "band_gap_with_spin_orbit_eV": 3.02, "magnetic_order": "none"}, "notes_on_the_results": {"notes": ["Other k-points, in another valley or along a flat band, lie so near an edge in energy that whether the gap is direct is too close to tell. Taken at face value, the conduction band is 0.01 eV higher at a point near k = (0.24, 0, 0.42) than at Γ.", "In r²SCAN the conduction-band bottom is at a point near k = (0.33, 0, 0.58), where G₀W₀'s band is too near its own bottom to tell which is lower.", "In r²SCAN, G₀W₀'s two edge states lie 0.19 eV farther apart than r²SCAN's own band edges.", "On 16 k-points, with the screening and the empty bands cut off at 100 eV, G₀W₀'s gap is an unconverged 4.22 eV between the two states that form the edges with the basis correction, but before the bands mix. Extrapolating the mesh, from 8 and 16 points, changes that by 0.00 eV. The DFT code's own correction for the incomplete basis, taken from two further runs on that finer mesh, one without it and one with it and with the program's own choice of bands and screening cutoff, changes it by +0.65 eV. The self-energy's off-diagonal terms, which let the bands mix, are from one more run on that mesh, and change the gap by −0.02 eV. The numerical error is about ±0.26 eV, mostly from the basis. The basis's share of that error isn't measured for this crystal, but is taken as 40% of the correction, and at least 0.25 eV. That of the mixing isn't estimated, and is left out.", "Where r²SCAN mixes Zn's filled 3d levels into the valence top, the off-diagonal terms can undo part of that and raise the top, though no second code has checked by how much.", "The weights Z, the gaps between the same states and any remark on the bands' order are for the states before they mix.", "The compact d levels of Pt and Zn converge very slowly with the basis in GW, so where they form a band edge, the gap rests on the DFT code's correction for that basis, and may be off by a few tenths of an eV. Its accuracy isn't established for Pt and Zn, where the error may be larger.", "The quasiparticle equation is linearised, but for the off-diagonal terms' effect, which is the difference between its roots with and without them. The weights Z are from the runs without the basis correction.", "The DFT code gives the quasiparticle levels and their correction for the basis, and our own scripts extrapolate them in k-points and interpolate them onto a denser mesh of k-points."]}, "run_times": {"this_property": ["G₀W₀@r²SCAN quasiparticle energies with their ground state (22 atoms, 2×2×2 k-mesh, 776 bands, 100 eV screening cutoff): 30 s on 4 vCPUs (AMD EPYC).", "G₀W₀@r²SCAN quasiparticle energies with their ground state (22 atoms, 16 k-points, 776 bands, 100 eV screening cutoff): 21 s on 16 vCPUs (AMD EPYC).", "r²SCAN single point with band energies, 2 runs (22 atoms, 32 k-points, bands at 1 k-point): 10 to 11 s each on 4 vCPUs (AMD EPYC).", "G₀W₀@r²SCAN quasiparticle energies without the basis correction, with their ground state (22 atoms, 16 k-points, 776 bands, 100 eV screening cutoff): 2.3 min on 4 vCPUs (Intel Xeon).", "G₀W₀@r²SCAN quasiparticle energies with the basis correction, with their ground state (22 atoms, 16 k-points, 503 bands, 101 eV screening cutoff): 2.1 min on 4 vCPUs (Intel Xeon).", "G₀W₀@r²SCAN quasiparticle energies with the basis correction and off-diagonal terms, with their ground state (22 atoms, 16 k-points, 503 bands, 101 eV screening cutoff): 1.8 min on 4 vCPUs (Intel Xeon).", "r²SCAN+SOC single point with band energies (22 atoms, 32 k-points, with a search for the band edges over many further k-points): 21 s on 16 vCPUs (AMD EPYC).", "Together these used 39 vCPU-minutes."]}}